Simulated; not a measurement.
{"property": "formation energy and charge levels of a defect in a 2D semiconductor or insulator", "host": "monolayer GaSe (GaSe type)", "formula": "GaSe", "defect": "an interstitial of Cr inside the layer", "symbol": "Cr_i", "series": ["Interstitials in monolayer GaSe, with what is put in changing", "Monolayers with Cr as an interstitial, with the host changing"], "method": "Plane-wave PAW DFT in our DFT code, on a free-standing monolayer that repeats only in its plane, with no symmetry and no vibrations. r²SCAN+rVV10 made 132 rough relaxations in a cell of 48 sites at one k-point, from different sites, remade bonds, random moves and net spins, and from the lowest neutral shapes among 120 relaxations in a learned potential. The search had no starts from the learned potential PET-MAD. In 3,051 other cases its starts gave a neutral form over 0.1 eV (4% of a typical gap) below the other first starts' in 1.0%, and such a form of another defect in 2.4%. That test covered only neutral states. r²SCAN+rVV10 relaxed the lowest few at each charge in the main cell of 144 sites at Γ, and HSE06, which has no dispersion here, relaxed the lowest few of those, and each charge's shape at the next. r²SCAN+rVV10 also tried HSE06's lowest. rev-vdW-DF2 relaxed only r²SCAN+rVV10's lowest, or failing that HSE06's. Each of these three functionals has its own lattice, which is held. Forces were brought under 0.025 eV/Å. The charges from −2 to +2 were tried. The screened hybrid is a single point on HSE06's structure. It is r²SCAN with a share of exact exchange that follows the sheet's calculated screening, from 13% at short range to 100% at long range. Spin–orbit coupling is only in the values that name it, which are single points with any moment along the normal. Each listed charge's lowest state in the main cell was tested by our DFT code's search for lower electronic states. A charged cell is corrected to a lone defect by our own form of the dielectric-slab correction (after Komsa and others, Phys. Rev. X 4, 031044), with r²SCAN+rVV10's static polarisabilities and the far atoms' potentials.", "lab_check_and_known_error": "This kind missed its lab check for levels, sites and ionisation energies, and passed it for the type of doping. The levels were measured by tunnelling in Mo and W dichalcogenides on substrates, while these sheets are free, and are themselves uncertain by 0.1 to 0.35 eV. With spin–orbit shifts added, HSE06's one-electron levels missed 21 measured depths by 0.30 eV on average (14% of the gap, against a mark of 10%), mostly by being shallower, and ordered 87% of clearly different pairs rightly. Its charge transition levels missed 12 by 0.29 eV (15%), the screened hybrid's by 0.27 (14%), and both ordered only 55% rightly. HSE06 had the measured type of doping in 24 of 26 cases, and the site, shape or spin in 10 of 14, some of them measured on thicker crystals, and two hosts' ionisation energies missed by 3% on average. Before doubtful measurements were set aside those were 25 of 29, 10 of 15 and, for three hosts, 6%. No formation energy was checked against a measurement. In r²SCAN+rVV10, and mostly in Mo and W dichalcogenides, a cell about twice as large moved formation energies and levels by 0.02 eV on average (under 1% of the mean energy or gap), though a shallow carrier's can move by 0.2. In that functional VASP repeated 49 formation energies to 0.02 eV on average (0.7% of their mean size), and 99 levels to under 0.01 eV (0.3% of the gap). In 59 cases from across this kind, a search with three times the starts found an HSE06 state that was over 0.1 eV lower (4% of a typical gap) at 10 of 195 charges, by up to 0.85 eV, though at none in a Mo or W dichalcogenide.", "definitions": "A defect counts as named while its guests stay near their sites and no other atom leaves its own by most of a bond. Other defects of the same atoms, such as swaps, weren't searched in full. Charge transition levels are thermodynamic, between the lowest shapes and spins found at each charge, and include the weakly screened energy of charging a sheet in vacuum. Of the band gaps, only the screened hybrid's and G₀W₀'s have that energy too, so a level just beyond another method's edge (a negative depth) can be inside a free sheet's gap. The screened hybrid's depths can be a few tenths of an eV too large, as its gap is mostly wider than G₀W₀'s and lacks spin–orbit coupling. A substrate or a dielectric would narrow the gap, and make donors and acceptors shallower. A carrier spreads over the cell if its mean weight on the outer half of the atoms is over 60% of that on all. A charge that is only such a carrier isn't counted, and a method that doesn't hold a charge has no value for its levels. A defect that is positive at mid-gap acts as a donor, and one that is negative as an acceptor, while a neutral one may still be a deep trap. There two charges are given where a level lies within 0.1 eV, and a neutral defect's spread carrier counts as given up. The screening length is 2π times the in-plane polarisability. One-electron levels are Kohn–Sham eigenvalues above that method's valence band, aligned by the far atoms with no charge correction. They're among the ten bands on either side of the last filled one, less those that spread over the cell. Without spin or spin–orbit coupling each holds two electrons. HSE06's solid reservoirs have r²SCAN+rVV10's cells, which are scaled to its own minimum unless they hold layers, chains or molecules. In a limit that is rich in one of the host's elements, the monolayer sets the other's, and no further compound is considered. A method in which the monolayer is unstable against its elements has no such limits. Heights count from the bent sheet, and nearest atoms are in Å from the defect's middle, with z along the normal. Moments are Hirshfeld's. A small v is a vacancy.", "notes": ["The functionals differ over magnetic metals, and HSE06 suits them least, so formation energies from metallic Cr are less sure, though the levels don't rest on that. In HSE06, r²SCAN+rVV10 and rev-vdW-DF2 that metal has 3.2, 2.4 and 0.7 μB, and a cohesion of 2.8, 3.7 and 4.3 eV an atom.", "In HSE06 and r²SCAN+rVV10 neutral Cr_i is metastable, since the same atoms are lower as another defect, which is described at the end. No barrier between them was calculated, and no other neutral value is of that form.", "In HSE06 the level to the charge -2 lies well inside the conduction band, and isn't listed.", "In the screened hybrid the charge +2 is stable over less than 0.15 eV, which is within the method's error."], "host_values": {"lattice_constants_Å": {"HSE06": [3.776], "r²SCAN+rVV10": [3.751], "rev-vdW-DF2": [3.793]}, "bonds_in_HSE06_Å": {"Ga–Ga": [2.46], "Ga–Se": [2.47]}, "band_gap_eV": {"HSE06": 2.85, "screened hybrid": 3.74, "r²SCAN+rVV10": 2.59, "rev-vdW-DF2": 1.86, "r²SCAN+rVV10 with spin–orbit coupling": 2.57, "G₀W₀ from r²SCAN, on HSE06's structure": 3.68}, "valence_band_from_the_vacuum_eV": {"HSE06": -6.31, "screened hybrid": -6.79, "r²SCAN+rVV10": -6.08, "rev-vdW-DF2": -6.02, "r²SCAN+rVV10 with spin–orbit coupling": -6.06}, "static_screening_length_in_r²SCAN+rVV10_Å": 37.5, "carriers_trapped_by_the_perfect_sheet": {"about": "In the same cells and methods, the sheet with no defect was searched for a pair of holes or of electrons that traps itself, from joined atoms and broken bonds, and in HSE06 for a single carrier, from a few distortions. A positive depth means that they are lower trapped than in the band, and a negative one that the state is metastable. No barrier to trapping was calculated, and none of this was checked against a measurement.", "states": [{"carriers": "two electrons", "structure_in_HSE06": "One Ga lies 0.44 Å inwards and 0.91 Å sideways from a site of Ga, with 2 Ga at 2.42 and 2.65 Å and 2 Se at 2.49 Å. From it, that site's other neighbours are 1 Se at 3.48 Å. One Ga lies 0.45 Å inwards and 0.92 Å sideways from a site of Ga, with 2 Ga at 2.42 and 2.65 Å and 2 Se at 2.48 and 2.50 Å. From it, that site's other neighbours are 1 Se at 3.50 Å. Those two sites are 4.51 Å apart.", "transition": "(0/-2)", "below_the_conduction_band_eV": {"HSE06": -0.55, "screened hybrid": -0.11, "r²SCAN+rVV10": -0.57}}, {"carriers": "a hole", "structure_in_HSE06": "No bond is made or broken. The largest moment is 0.08 μB, on Se.", "transition": "(+1/0)", "above_the_valence_band_eV": {"HSE06": -0.27, "screened hybrid": 0.17}}, {"carriers": "two holes", "structure_in_HSE06": "Of the host's atoms, these have drawn apart: Ga–Ga from 2.46 to 4.26 Å.", "transition": "(+2/0)", "above_the_valence_band_eV": {"HSE06": -0.57, "screened hybrid": -0.21, "r²SCAN+rVV10": -0.91}}]}, "formation_energy_eV_per_formula_unit": {"HSE06": -1.42, "r²SCAN+rVV10": -1.26, "rev-vdW-DF2": -1.06}}, "formation_energy_when_neutral_eV": {"caution": "Some of these results are doubtful; see the notes after them.", "from bcc Cr": {"HSE06": 2.16, "r²SCAN+rVV10": 2.44, "rev-vdW-DF2": 2.71}, "notes_on_the_results": {"caution": ["At the charge 0 the same atoms were 0.4 eV lower as another defect, in HSE06, which isn't counted."]}}, "energy_released_as_the_free_neutral_atom_joins_the_sheet_eV": {"HSE06": 0.65, "r²SCAN+rVV10": 1.31, "rev-vdW-DF2": 1.63}, "charge_with_the_Fermi_level_at_mid_gap": {"HSE06": "+1", "screened hybrid": "+1", "r²SCAN+rVV10": "+1", "rev-vdW-DF2": "+1"}, "charges_stable_within_the_gap": {"HSE06": [1, 0, -1], "screened hybrid": [2, 1, 0, -1]}, "charge_transition_levels": [{"transition": "(+2/+1)", "from_the_vacuum_eV": {"HSE06": -6.41, "screened hybrid": -6.51, "r²SCAN+rVV10": -6.46, "rev-vdW-DF2": -6.44, "r²SCAN+rVV10 with spin–orbit coupling": -6.46}, "above_the_valence_band_eV": {"HSE06": -0.1, "screened hybrid": 0.29, "r²SCAN+rVV10": -0.38, "rev-vdW-DF2": -0.43, "r²SCAN+rVV10 with spin–orbit coupling": -0.4}, "below_the_conduction_band_eV": {"HSE06": 2.95, "screened hybrid": 3.45, "r²SCAN+rVV10": 2.97, "rev-vdW-DF2": 2.29, "r²SCAN+rVV10 with spin–orbit coupling": 2.97}, "notes_on_the_results": {"caution": ["In HSE06 and the screened hybrid the perfect sheet's own level for trapped holes is deeper than this one or within 0.2 eV of it, so in this step the defect holds them little better, if at all."]}}, {"transition": "(+1/0)", "caution": "Some of these results are doubtful; see the notes after them.", "from_the_vacuum_eV": {"HSE06": -4.61, "screened hybrid": -4.66, "r²SCAN+rVV10": -4.67, "rev-vdW-DF2": -4.92, "r²SCAN+rVV10 with spin–orbit coupling": -4.67}, "above_the_valence_band_eV": {"HSE06": 1.71, "screened hybrid": 2.13, "r²SCAN+rVV10": 1.41, "rev-vdW-DF2": 1.09, "r²SCAN+rVV10 with spin–orbit coupling": 1.39}, "below_the_conduction_band_eV": {"HSE06": 1.14, "screened hybrid": 1.61, "r²SCAN+rVV10": 1.18, "rev-vdW-DF2": 0.77, "r²SCAN+rVV10 with spin–orbit coupling": 1.18}, "notes_on_the_results": {"caution": ["At the charge 0 the same atoms were 0.4 eV lower as another defect, in HSE06, which isn't counted."]}}, {"transition": "(0/-1)", "caution": "Some of these results are doubtful; see the notes after them.", "from_the_vacuum_eV": {"HSE06": -3.72, "screened hybrid": -3.73, "r²SCAN+rVV10": -3.67, "rev-vdW-DF2": -3.81, "r²SCAN+rVV10 with spin–orbit coupling": -3.67}, "above_the_valence_band_eV": {"HSE06": 2.59, "screened hybrid": 3.06, "r²SCAN+rVV10": 2.41, "rev-vdW-DF2": 2.21, "r²SCAN+rVV10 with spin–orbit coupling": 2.39}, "below_the_conduction_band_eV": {"HSE06": 0.25, "screened hybrid": 0.68, "r²SCAN+rVV10": 0.18, "rev-vdW-DF2": -0.35, "r²SCAN+rVV10 with spin–orbit coupling": 0.18}, "notes_on_the_results": {"caution": ["At the charge 0 the same atoms were 0.4 eV lower as another defect, in HSE06, which isn't counted. At the charge -1 the same atoms were 0.4 eV lower as another defect, in HSE06, which isn't counted."]}}], "agreement_of_the_methods": "HSE06, r²SCAN+rVV10 and rev-vdW-DF2 agree on the sign of the formation energy from the elements, and span 0.55 eV, or 20% of the largest. HSE06, screened hybrid, r²SCAN+rVV10 and rev-vdW-DF2 agree on its charge at mid-gap. From the vacuum, the 4 functionals' (+2/+1) levels span 0.10 eV, or 4% of HSE06's gap. From the vacuum, the 4 functionals' (+1/0) levels span 0.31 eV, or 11% of HSE06's gap. From the vacuum, the 4 functionals' (0/-1) levels span 0.14 eV, or 5% of HSE06's gap.", "states": [{"charge": 2, "method": "HSE06", "net_spin_μB": 4, "structure": "One Cr lies in the sheet's middle plane, in line with a site of Se along the normal, with 2 Se at 2.46 Å and 6 Ga at 2.67 Å.", "largest_moments_μB": ["Cr 3.64", "Se 0.10", "Se 0.10"], "Bader_charges_e": ["Cr +0.74"], "one_electron_levels_in_the_gap_eV": {"HSE06": ["1.17: up, empty, 42% on Ga, 30% on Se, 28% on Cr", "2.62: up, empty, 55% on Se, 44% on Ga", "2.73 (×2): up, empty, 55% on Ga, 38% on Se, 8% on Cr", "2.07: down, empty, 55% on Ga, 26% on Se, 18% on Cr", "2.38 (×2): down, empty, 44% on Se, 33% on Ga, 22% on Cr", "2.44 (×2): down, empty, 45% on Ga, 28% on Cr, 27% on Se", "2.60: down, empty, 55% on Se, 44% on Ga"], "r²SCAN+rVV10 with spin–orbit coupling": ["0.64: empty", "1.53: empty", "1.65: empty", "1.74 (×2): empty", "1.76: empty", "2.27 (×3): empty", "2.30: empty", "2.45 (×3): empty", "2.48: empty"]}, "charge_correction_eV": 2.94, "nearest_atoms": ["Cr 0.00 0.00 0.00", "Se 0.00 0.00 -2.46", "Se 0.00 0.00 2.46", "Ga -2.01 1.16 1.33", "Ga 2.01 1.16 -1.34", "Ga 0.00 -2.32 -1.34", "Ga -2.00 1.16 -1.34", "Ga 2.00 1.16 1.34", "Ga 0.00 -2.32 1.34"]}, {"charge": 1, "method": "HSE06", "net_spin_μB": 5, "structure": "One Cr lies in the sheet's middle plane, in line with a site of Se along the normal, with 2 Se at 2.46 Å and 6 Ga at 2.67 Å.", "largest_moments_μB": ["Cr 3.90", "Se 0.11", "Se 0.11", "Ga 0.10", "Ga 0.10", "Ga 0.10", "Ga 0.10"], "Bader_charges_e": ["Cr +0.62"], "one_electron_levels_in_the_gap_eV": {"HSE06": ["0.72: up, filled, 42% on Ga, 33% on Se, 25% on Cr", "2.76 (×2): up, empty, 56% on Ga, 37% on Se, 7% on Cr", "2.41: down, empty, 58% on Ga, 30% on Se, 12% on Cr", "2.77 (×2): down, empty, 51% on Ga, 32% on Se, 16% on Cr", "2.81 (×2): down, empty, 51% on Se, 40% on Ga, 9% on Cr"], "r²SCAN+rVV10 with spin–orbit coupling": ["0.64: filled", "1.90: empty", "2.17 (×3): empty", "2.24: empty", "2.31: empty", "2.35: empty"]}, "charge_correction_eV": 0.74, "nearest_atoms": ["Cr 0.00 0.00 0.00", "Se 0.00 0.00 2.46", "Se 0.00 0.00 -2.46", "Ga 2.02 1.17 1.29", "Ga 0.00 -2.34 1.29", "Ga -2.02 1.17 1.29", "Ga 2.02 1.17 -1.29", "Ga 0.00 -2.34 -1.29", "Ga -2.02 1.17 -1.29"]}, {"charge": 0, "method": "HSE06", "net_spin_μB": 4, "structure": "One Cr lies 0.08 Å from the sheet's middle plane, with 2 Se at 2.45 Å and 6 Ga at 2.54, 2.73 (×2), 2.76 (×2) and 3.03 Å. Of the host's atoms, these have drawn apart: Ga–Se from 2.47 to 2.94 Å and Ga–Se from 2.47 to 3.34 Å.", "largest_moments_μB": ["Cr 3.79", "Ga 0.06", "Ga 0.06", "Ga 0.06", "Ga 0.06", "Ga -0.06", "Se 0.06"], "Bader_charges_e": ["Cr +0.65"], "one_electron_levels_in_the_gap_eV": {"HSE06": ["0.83: up, filled, 45% on Ga, 31% on Se, 25% on Cr", "2.56: up, empty, 51% on Ga, 36% on Se, 13% on Cr", "1.29: down, filled, 55% on Ga, 35% on Se, 11% on Cr"], "r²SCAN+rVV10 with spin–orbit coupling": ["0.15 (×2): filled", "0.30: filled", "0.90: filled", "1.33: filled", "2.33 (×2): empty", "2.44: empty", "2.54 (×2): empty"]}, "nearest_atoms": ["Cr 0.00 0.00 0.12", "Se -0.41 -0.24 2.53", "Se -0.24 -0.14 -2.31", "Ga 1.92 1.11 1.35", "Ga -0.33 -2.44 1.31", "Ga -2.28 0.93 1.31", "Ga -0.31 -2.38 -1.24", "Ga -2.22 0.93 -1.24", "Ga 2.43 1.40 -1.01"], "next_states_found": [{"higher_by_eV": {"HSE06": 0.06}, "net_spin_μB": 4, "structure": "One Cr lies in the sheet's middle plane, in a hollow, with 6 Ga at 2.44 (×2) and 2.83 (×4) Å and 2 Se at 2.58 Å. Of the host's atoms, these have drawn apart: Ga–Ga from 2.46 to 2.92 Å."}, {"higher_by_eV": {"HSE06": 0.17}, "net_spin_μB": 4, "structure": "One Cr lies in the sheet's middle plane, in line with a site of Se along the normal, with 2 Se at 2.40 Å and 6 Ga at 2.70 Å."}]}, {"charge": -1, "method": "HSE06", "net_spin_μB": 5, "structure": "One Ga lies 0.52 Å inwards and 1.27 Å sideways from a site of Ga, with 3 Ga at 2.48 and 2.87 (×2) Å, 2 Se at 2.55 Å and 1 Cr at 2.96 Å. From it, that site's other neighbours are 1 Se at 4.09 Å. One Cr lies 0.16 Å from the sheet's middle plane, in a hollow, with 2 Se at 2.51 and 2.71 Å and 6 Ga at 2.52, 2.79 (×2), 2.88 (×2) and 2.96 Å.", "largest_moments_μB": ["Cr 4.17", "Ga 0.08", "Ga 0.07", "Ga 0.07", "Ga 0.07", "Ga 0.07", "Se 0.07"], "Bader_charges_e": ["Ga +0.28", "Cr +0.61"], "one_electron_levels_in_the_gap_eV": {"HSE06": ["0.14: up, filled, 39% on Se, 38% on Cr, 23% on Ga", "0.24: up, filled, 43% on Cr, 37% on Se, 19% on Ga", "0.82: up, filled, 37% on Ga, 32% on Se, 30% on Cr", "1.83: up, filled, 43% on Ga, 38% on Se, 19% on Cr", "0.03: down, filled, 64% on Se, 36% on Ga", "1.50: down, filled, 56% on Ga, 38% on Se, 6% on Cr"], "r²SCAN+rVV10 with spin–orbit coupling": ["0.01: filled", "0.08: filled", "0.28: filled", "0.37: filled", "0.44: filled", "0.82: filled", "1.30: filled", "1.91: filled", "2.50: empty"]}, "charge_correction_eV": 0.72, "nearest_atoms": ["Ga 0.00 -1.39 -0.67", "Cr 0.00 1.52 -0.16", "Ga 0.00 -0.32 1.56", "Se -1.89 -1.25 -2.38", "Se 1.89 -1.25 -2.38", "Se 0.00 2.23 -2.57", "Se 0.00 2.24 2.45", "Ga 1.88 3.21 -1.34", "Ga -1.88 3.21 -1.34", "Ga -1.93 -3.43 -1.26", "Ga 1.93 -3.43 -1.26", "Ga 1.92 3.20 1.18", "Ga -1.92 3.20 1.18", "Ga -1.85 -3.39 1.19", "Ga 1.85 -3.39 1.19", "Se 0.00 -4.54 -2.37", "Ga -3.69 -0.16 -1.20", "Ga 3.69 -0.16 -1.20", "Se -1.99 -1.33 2.57", "Se 1.98 -1.33 2.57"], "next_states_found": [{"higher_by_eV": {"HSE06": 0.41}, "net_spin_μB": 3, "structure": "One Cr lies 0.17 Å from the sheet's middle plane, in line with a site of Se along the normal, with 2 Se at 2.49 and 2.54 Å and 6 Ga at 2.50, 2.53 (×2), 2.71, 2.75 and 3.04 Å. Of the host's atoms, these have drawn apart: Ga–Se from 2.47 to 2.97 Å."}]}], "lowest_neutral_shapes_of_the_search": [{"method": "r²SCAN+rVV10, roughly, in the small cell", "above_the_lowest_eV": 0.0, "net_spin_μB": 4, "structure": "One Cr lies 0.14 Å from the sheet's middle plane, in line with a site of Se along the normal, with 2 Se at 2.43 and 2.46 Å and 6 Ga at 2.49, 2.67 (×2), 2.70 (×2) and 2.89 Å. Of the host's atoms, these have drawn apart: Ga–Se from 2.46 to 3.02 Å."}, {"method": "r²SCAN+rVV10, roughly, in the small cell", "above_the_lowest_eV": 0.04, "net_spin_μB": 4, "structure": "One Cr lies in the sheet's middle plane, in a hollow, with 6 Ga at 2.42 (×2) and 2.75 (×4) Å and 2 Se at 2.56 Å."}, {"method": "r²SCAN+rVV10, roughly, in the small cell", "above_the_lowest_eV": 0.37, "net_spin_μB": 2, "structure": "One Cr lies in the sheet's middle plane, in line with a site of Se along the normal, with 6 Ga at 2.48 Å and 2 Se at 2.79 Å."}, {"method": "r²SCAN+rVV10, roughly, in the small cell", "above_the_lowest_eV": 0.43, "net_spin_μB": 6, "structure": "One Cr lies 0.09 Å from the sheet's middle plane, in a hollow, with 2 Se at 2.49 and 2.57 Å and 6 Ga at 2.57, 2.72 (×3) and 2.75 (×2) Å. Of the host's atoms, these have drawn apart: Ga–Se from 2.46 to 3.48 Å."}], "the_same_neutral_atoms_as_another_defect": {"lower_by_eV": {"HSE06": 0.36, "r²SCAN+rVV10": 0.07}, "method": "HSE06", "net_spin_μB": 4, "structure": "One Ga lies 1.88 Å beyond the sheet's outer plane of atoms, in a hollow, with 3 Se at 2.88, 2.90 and 2.94 Å. One Cr lies 0.28 Å outwards from a site of Ga, with 3 Se at 2.48 and 2.55 (×2) Å and 1 Ga at 2.55 Å."}, "run_times": ["r²SCAN+rVV10 single point in our DFT code (48 atoms): 17 s on 4 vCPUs (AMD EPYC).", "r²SCAN+rVV10 rough relaxations of the search, up to eight in turn, in our DFT code, 27 runs (49 atoms): 160 to 3,543 s each on 4 vCPUs (AMD EPYC 9755).", "relaxations with a learned potential, and not DFT (49 atoms): 3 s on one shared H100.", "r²SCAN+rVV10 single point in our DFT code, 7 runs (144 to 145 atoms): 64 to 336 s each on 16 vCPUs (AMD EPYC, AMD EPYC 9755, Intel Xeon 6975P-C).", "r²SCAN+rVV10 relaxation in our DFT code, 19 runs (145 atoms): 370 to 1,251 s each on 16 vCPUs (AMD EPYC 9755, Intel Xeon 6975P-C, Intel Xeon Platinum 8375C).", "HSE06 single point in our DFT code (144 atoms): 14 s on one H200.", "HSE06 relaxation in our DFT code, 22 runs (145 atoms): 20 to 59 s each on one H100.", "r²SCAN+rVV10 search for a lower electronic state in our DFT code, 8 runs (145 atoms): 591 to 916 s each on 16 vCPUs (AMD EPYC 9755, Intel Xeon 6975P-C).", "HSE06 search for a lower electronic state in our DFT code, 8 runs (145 atoms): 58 to 71 s each on one H100.", "screened hybrid single point in our DFT code (144 atoms): 48 s on one H200.", "screened hybrid single point with a search for a lower electronic state in our DFT code, 5 runs (145 atoms): 140 to 184 s each on one H100.", "rev-vdW-DF2 single point in our DFT code (144 atoms): 47 s on 16 vCPUs (AMD EPYC).", "rev-vdW-DF2 relaxation with a search for a lower electronic state in our DFT code, 5 runs (145 atoms): 650 to 1,081 s each on 16 vCPUs (AMD EPYC 9755).", "r²SCAN+rVV10 spin–orbit single point in our DFT code (144 atoms): 16 s on one H200.", "r²SCAN+rVV10 spin–orbit single point with a search for a lower electronic state in our DFT code, 5 runs (145 atoms): 51 to 62 s each on one H100."]}